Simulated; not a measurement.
{"formula": "FeWCl5", "space_group": "C2/c", "property": "magnetic ordering temperature, exchange couplings and magnons", "method": {"name": "r²SCAN+U+rVV10 (U = 2.5 eV on Fe and 3 eV on W) fit to collinear orders' energies, with a classical Monte Carlo", "program": "The DFT code and UppASD 6.0.2", "known_error": "On oxides and fluorides with a U it was mostly too low, and came within a quarter of the measured ordering temperature for 7 of 9 in our first test but only 1 of 11 in a second, where it gave 0.1 to 2 times the measured one, and it was far too high for a ferromagnetic iodide."}, "notes": ["These values belong to the calculated collinear order, which may well not be the real one, and another order would have others.", "The couplings are from the energies of collinear orders, with the relaxed crystal held. 23 runs were made, in cells of up to 56 atoms. The k-meshes have 8 to 16 points.", "The model leaves out anisotropy, which can hold a collinear order against a small gain.", "The Curie–Weiss temperature is much rougher than an ordering temperature, and can have the wrong sign where couplings compete.", "A coupling's neighbours are the number of such pairs that an atom of its first site has, on average.", "With a U the couplings and magnons may still be too strong. Classical spins order too low, which can hide that in the temperature.", "An element's sites are numbered as they come in the structure.", "The values leave out spin–orbit coupling.", "The remaining notes are on the crystal's structure and ground state.", "The magnetic orders were compared without spin–orbit coupling, which is strong on W, and can change which is lowest.", "r²SCAN+U+rVV10 can choose the wrong magnetic order, or give one to a crystal that really has none."], "caution": "Some of these results are doubtful; see the notes after them.", "values": {"curie_temperature_K": null, "mean_field_temperature_K": null, "curie_weiss_temperature_K": -106, "model_keeps_the_order": false, "magnon_bandwidth_meV": null, "mean_spins_with_what_they_induce_μB": {"Fe1": 4.0, "Fe2": 4.0, "W1": 3.0, "W2": 3.0}, "chief_couplings": [{"pair": "W1–W2", "distance_Å": 3.46, "neighbours": 1, "spins": "opposed", "J_meV": -61.6}, {"pair": "W1–W2", "distance_Å": 6.27, "neighbours": 2, "spins": "opposed", "J_meV": -0.6}, {"pair": "Fe2–W1", "distance_Å": 3.57, "neighbours": 2, "spins": "opposed", "J_meV": -3.1}, {"pair": "Fe1–W2", "distance_Å": 3.58, "neighbours": 2, "spins": "opposed", "J_meV": -2.8}, {"pair": "Fe2–W2", "distance_Å": 3.73, "neighbours": 1, "spins": "parallel", "J_meV": 0.6}, {"pair": "Fe2–W2", "distance_Å": 6.2, "neighbours": 2, "spins": "parallel", "J_meV": -0.17}, {"pair": "Fe1–Fe2", "distance_Å": 3.74, "neighbours": 2, "spins": "opposed", "J_meV": 1.1}, {"pair": "Fe1–Fe1", "distance_Å": 6.11, "neighbours": 2, "spins": "parallel", "J_meV": 1.1}, {"pair": "Fe1–Fe1", "distance_Å": 6.29, "neighbours": 2, "spins": "parallel", "J_meV": -1.2}, {"pair": "W2–W2", "distance_Å": 6.2, "neighbours": 2, "spins": "parallel", "J_meV": -0.9}, {"pair": "W1–W1", "distance_Å": 6.2, "neighbours": 2, "spins": "parallel", "J_meV": -0.5}]}, "structure": {"cell": {"a": 6.289, "b": 17.773, "c": 11.828, "beta": 99.97}, "sites": [["Fe", "4e", 0, 0.0437, 0.25], ["Fe", "4e", 0, 0.6577, 0.25], ["W", "4e", 0, 0.2532, 0.25], ["W", "4e", 0, 0.448, 0.25], ["Cl", "8f", 0.1182, 0.3506, 0.1265], ["Cl", "8f", 0.1392, 0.0459, 0.6305], ["Cl", "8f", 0.1229, 0.4502, 0.6324], ["Cl", "8f", 0.1225, 0.1514, 0.1319], ["Cl", "8f", 0.1388, 0.2527, 0.6312]], "relaxed_in": "r²SCAN+U+rVV10 (U = 2.5 eV on Fe and 3 eV on W)", "starting_structure": "a measured one from the Crystallography Open Database"}, "ground_state": {"method": "r²SCAN+U+rVV10", "program": "dft", "energy_above_hull_meV_per_atom": 13, "magnetic_order": "ferrimagnetic"}, "notes_on_the_results": {"notes": ["They are fitted to E = −Σ J e·e over pairs of unit vectors, so a positive J favours parallel spins. There are 16 couplings, out to 6.3 Å, which take in those of longer bonds. Of the couplings, 5 are too small to tell from none, and taken as none. The fit has no separate term for 3 bonds within that reach, the shortest at 6.29 Å, so their couplings are either missing or taken in by others. The fit misses the energies by 0.18 meV per spin, where those energies span 37 meV per spin. With only 8 of the couplings it misses by 0.44, so the others may be standing in for something else, and the results are rough.", "All of one atom's couplings add up to: Fe1 +3.38, Fe2 +4.29, W1 +67.9, W2 +67.0 meV. In such a sum each counts as positive where it favours this order. In the model, parallel spins lie 36 meV per spin above this order, with the structure held.", "Cooled in UppASD, the model ends in a spiral or canted state, 0.84 meV per spin below this order. That gain is 4.5% of the cooled state's energy. In that state the Fe1–Fe2 pairs at 3.74 Å that are opposed in this order have a mean cosine of +0.49, and the W2–W2 pairs at 6.20 Å that are parallel in this order have a mean cosine of −0.32.", "In a classical Monte Carlo (UppASD) the cooled state orders at 22 K, against 251 K in mean field. Since that state isn't the collinear order that was calculated, neither of its temperatures is given as a value.", "With the same couplings, quantum spins that all had one S would have mean-field and Curie–Weiss temperatures (S + 1)/S times as large as these classical ones. But the model's moments differ in size, and if the real spins do too, no such factor holds.", "The remaining notes are on the crystal's structure and ground state.", "Its cell's b ends 6% longer than in the measured structure from which it began, which is beyond the usual error.", "Its opposed Fe and W moments are equal, as in an antiferromagnet, and it counts as ferrimagnetic only because no symmetry relates their sites.", "A U works against bonds between atoms of Mo or W, and favours moments in their place. In this crystal, atoms of Mo or W have moments, and their polyhedra share edges or faces. Not all such neighbours really bond. But if these do, their moments, their couplings and the gap may be false, and a form with shorter bonds may be more stable.", "The gap in r²SCAN+U+rVV10 may be too narrow, but a U on Mo or W can also open a gap in a crystal that is really a metal."]}, "run_times": {"this_property": ["r²SCAN+U+rVV10 single point, 23 runs (spin-polarised): from 12 s (28 atoms, 16 k-points) to 64 s (56 atoms, 12 k-points) on 16 vCPUs (AMD EPYC), summing to 10 min.", "UppASD, classical Heisenberg Monte Carlo temperature scan with the model's ground state (8 spins and 32 couplings per cell, supercells of some thousands of spins): 40 s on 16 vCPUs (AMD EPYC).", "Together these used 2.9 vCPU-hours."]}}